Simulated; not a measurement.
{"formula": "CeRhAs", "space_group": "Pnma", "property": "orbital make-up of the electronic states", "method": {"name": "r²SCAN, with Löwdin's projections of the states", "program": "our DFT code", "known_error": "In our tests on 61 crystals, our DFT code and VASP agreed within 0.05 eV on a centre and 1 point on a share nine times in ten, but another choice of orbitals often changes a share by 10 to 60% of itself, and typically moves a centre by 0.1 eV, or by 0.3 for an early metal's d and 0.7 for a metal's p."}, "notes": ["Our DFT code projects the states on free atoms' orbitals, made orthogonal by Löwdin's method, and our own script averages over energy, so counts and shares are approximate.", "A shell's centre is the mean energy of the middle 80% of its filled states, over all its element's atoms, and its marks are the means around their 10% and 90% points. Its count includes its share of the bonds, so a formally empty shell has one too.", "Energies are from the valence-band top, and states are counted down to −12 eV, or −17 for Ce 5d, As 4s and As 4p. A shell may have gaps between its marks, so its centre is a mean and needn't be a level. Weight in a distant band can pull a mark far out, and the centre too.", "The shares of the highest filled and the lowest empty state are means over any states that are degenerate with them. Those within 0.3 eV can differ, since a flatter band nearby can outweigh that state.", "The rest of the states lies in shells that aren't named, such as most elements' outer s, or in no orbital, as between the atoms. Most metals' empty p shells aren't projected on, so their neighbours' counts and shares take in part of that weight.", "The d shell of Ce is wide enough to take in part of the neighbours' states, so its weight in the filled states can be too high.", "These states are calculated without spin–orbit coupling, which would split Ce 4f.", "The remaining notes are on the crystal's structure and ground state.", "r²SCAN leaves the 4f electron of trivalent Ce at the Fermi level, which can make an insulator a metal. A partly filled 4f shell has several states in r²SCAN, and a calculation can end in one that is up to 0.1 eV per atom above the lowest.", "In our tests on intermetallic compounds and pnictides of trivalent Ce, HSE06 closed so narrow a gap in about half, and widened it in most others. So the gap in r²SCAN can be too wide as well as too narrow, and the crystal may be a metal.", "r²SCAN can choose the wrong magnetic order, or give one to a crystal that really has none."], "structure": {"cell": {"a": 7.688, "b": 4.431, "c": 7.137}, "sites": [["Ce", "4c", -0.0091, 0.25, 0.2314], ["Rh", "4c", 0.2551, 0.25, 0.557], ["As", "4c", 0.2792, 0.25, 0.9053]], "relaxed_in": "r²SCAN", "starting_structure": "a measured one from the Crystallography Open Database"}, "values": {"filled_shells": {"Ce 5d": {"electrons_per_atom": 2.3, "centre_eV": -2.78, "lower_mark_eV": null, "upper_mark_eV": -0.6}, "Ce 4f": {"electrons_per_atom": 1.1, "centre_eV": -0.86, "lower_mark_eV": -2.7, "upper_mark_eV": -0.2}, "Rh 4d": {"electrons_per_atom": 8.3, "centre_eV": -2.58, "lower_mark_eV": -4.5, "upper_mark_eV": -1.0}, "As 4s": {"electrons_per_atom": 1.5, "centre_eV": -11.31, "lower_mark_eV": -11.6, "upper_mark_eV": -8.6}, "As 4p": {"electrons_per_atom": 3.6, "centre_eV": -3.37, "lower_mark_eV": -5.0, "upper_mark_eV": -0.7}}, "shares_within_0.3_eV_of_the_valence_band_top_percent": {"Ce 4f": 51, "Rh 4d": 18, "As 4p": 14, "Ce 5d": 13, "the rest": 3}, "shares_within_0.3_eV_of_the_conduction_band_bottom_percent": {"Ce 4f": 90, "Rh 4d": 4, "Ce 5d": 3, "As 4p": 2, "the rest": 1}, "shares_of_the_highest_filled_state_percent": {"Ce 4f": 84, "As 4p": 6, "Rh 4d": 6, "Ce 5d": 1, "the rest": 2}, "shares_of_the_lowest_empty_state_percent": {"Ce 4f": 82, "Ce 5d": 8, "Rh 4d": 3, "As 4p": 2, "the rest": 5}}, "ground_state": {"method": "r²SCAN", "program": "our DFT code", "energy_above_hull_meV_per_atom": 0, "magnetic_order": "antiferromagnetic"}, "notes_on_the_results": {"notes": ["Part of Ce 5d lies far down, among the s bands, which pull its lower mark down to −7.6 eV, so that isn't given as a value."]}, "run_times": {"this_property": ["Our DFT code, r²SCAN single point with density of states (24 atoms, 4×4×4 k-mesh, 8×8×8 k-mesh for the density of states, spin-polarised): 3.4 min on 16 vCPUs (AMD EPYC)."]}}